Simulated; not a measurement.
{"formula": "CrP4", "space_group": "C2/c", "property": "relaxed structure and formation energy", "method": {"name": "r²SCAN", "program": "dft", "known_error": "On compounds other than oxides and halides in our tests, it missed measured formation enthalpies by 0.06 eV per atom and volumes by 1.6% on average. Its competing phases and elements may have used one too. Put on one zero, their energies agreed within 0.13 meV per atom in nine of ten, but about one magnetic run in fifty ended in another state."}, "notes": ["A learned potential took the relaxation's first steps, and DFT finished it. No distortion of lower symmetry was looked for, except any that an order of spins or orbitals brings, so the crystal may be unstable against one.", "The hull is built from a list of measured and predicted phases of these elements, in the same method. Most of those were relaxed by a learned potential and then loosely by DFT, which in a few left the potential's cell as it was.", "In our tests the cohesive energies of 22 transition metals missed by 0.4 eV per atom on average, and a compound carries its elements' errors in proportion.", "A label such as P1 counts that element's sites, in the structure's order.", "The formation energy is relative to antiferromagnetic bcc Cr and black P (measured enthalpies usually start from red P or else from white P, which lies higher).", "The relaxed crystal is itself among the listed phases, one from the Materials Project.", "r²SCAN puts the magnetic metals Cr, Fe and Co too low in energy beside many of their compounds, so one that has been made can seem unstable, most of all where that element is among its competing phases. In our tests, the formation energies of CoSb, Co₂P, Zr₂Co, HfCo₂, FeGe, FeSi and Cr₃Si lay about 0.1 to 0.2 eV per atom above measured ones, but those of Pt's alloys with Cr or Fe (CrPt₃, FePt, FePt₃ and Fe₃Pt) lay about as far below.", "Its gap is called direct or indirect in the zone of the magnetic cell, which is twice as large as the crystal's primitive cell and folds its bands.", "r²SCAN can choose the wrong magnetic order, or give one to a crystal that really has none."], "caution": "Some of these results are doubtful; see the notes after them.", "structure": {"cell": {"a": 5.188, "b": 10.848, "c": 5.924, "beta": 111.21}, "sites": [["Cr", "4e", 0, 0.0699, 0.25], ["P", "8f", 0.2269, 0.2729, 0.8115], ["P", "8f", 0.2273, 0.4163, 0.319]], "relaxed_in": "r²SCAN", "before_relaxation": {"source": "a calculated one from the Materials Project", "space_group": "C2/c", "cell": {"a": 5.174, "b": 10.696, "c": 5.725, "beta": 110.62}, "sites": [["Cr", "4e", 0, 0.061, 0.25], ["P", "8f", 0.2263, 0.2801, 0.8097], ["P", "8f", 0.2274, 0.4114, 0.3226]]}}, "values": {"formation_energy_eV_per_atom": -0.315, "energy_above_hull_meV_per_atom": 0, "cohesive_energy_eV_per_atom": 3.72, "band_gap_eV": 0.15, "gap_is_direct": false, "least_direct_gap_eV": 0.38, "density_g_per_cm3": 3.76, "volume_Å3_per_atom": 15.54, "magnetic_order": "antiferromagnetic", "kind_of_order_is_decided_in_this_method": true, "net_moment_μB_per_formula_unit": 0.0, "dimensions_of_bonding": 3, "is_polar": false, "nearest_neighbours_Å": {"P–P": 2.2, "Cr–P": 2.32}, "neighbours": {"Cr": "6 P (2 at 2.32, 2 at 2.33 and 2 at 2.44 Å) [CrP₆ octahedron, angles 86 to 94°]", "P1": "3 P (1 at 2.20, 1 at 2.21 and 1 at 2.24 Å) and 1 Cr at 2.33 Å", "P2": "2 P at 2.20 and 2.24 Å and 2 Cr at 2.32 and 2.44 Å"}, "shortest_distances_of_other_pairs_Å": {"Cr–Cr": 3.33}, "lowest_mixture_of_other_formulas": [{"formula": "CrP2", "space_group": "Pnnm", "share_of_atoms": 0.6, "formation_energy_eV_per_atom": -0.419, "structure_is_by_analogy": true}, {"formula": "P", "space_group": "P2/c", "share_of_atoms": 0.4, "formation_energy_eV_per_atom": -0.02, "lies_below_the_elements_reference": true}], "energy_above_that_mixture_meV_per_atom": -56}, "notes_on_the_results": {"notes": ["Through its 6 P, Cr shares edges with 2 Cr.", "Another structure of this formula, one built by analogy with a form of MnP₄, in space group Cc, lies 3 meV per atom below the crystal, which counts as a tie, and has nearly the same volume.", "Calculated moments can open a gap as narrow as this crystal's in one that is really a metal, as r²SCAN's do in TaSe₂, though a real gap may also be wider."]}, "run_times": {"relaxation_and_ground_state": ["r²SCAN single point, 3 runs (10 atoms): from 12 s (320 k-points, light settings) to 17 s (288 k-points) on 4 vCPUs, summing to 43 s.", "r²SCAN single point, 27 runs: from 6 s (20 atoms, 126 k-points, spin-polarised) to 26 s (20 atoms, 360 k-points, spin-polarised) on 16 vCPUs (AMD EPYC), summing to 5.5 min.", "r²SCAN relaxation, 7 runs: from 7 s (10 atoms, 120 k-points, 6 steps) to 19 s (10 atoms, 294 k-points, spin-polarised, 8 steps) on 16 vCPUs (AMD EPYC), summing to 1.8 min.", "r²SCAN single point with band energies, 3 runs (20 atoms, 126 k-points, spin-polarised): from 13 s (bands at 29 k-points) to 28 s (bands at 127 k-points) on 16 vCPUs (AMD EPYC), summing to 55 s.", "Together these used 2.2 vCPU-hours."]}}